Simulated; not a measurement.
{"formula": "CoCl2", "space_group": "R-3m", "property": "relaxed structure and ground state", "method": {"name": "HSEsol", "program": "dft", "in_general": "The crystal is relaxed with density functional theory in a plane-wave PAW code, using HSEsol, a hybrid of PBEsol with a quarter of exact exchange at short range, with spin. DFT starts from a learned potential's guess (PET-MAD or PET-OMat) where that lies near the starting structure, and from the starting structure too where the guess goes far. A few collinear magnetic orders are tried wherever a moment survives, and the relaxation keeps the starting symmetry unless such an order lowers it. All this is at 0 K, for perfectly ordered crystals, without zero-point energy, spin–orbit coupling, a Hubbard U or long-range dispersion forces. Here r²SCAN relaxes each crystal first and searches its magnetic orders. HSEsol then relaxes it again on a coarser k-mesh, and its energy is corrected to the usual mesh by the change that r²SCAN shows between the two. In HSE06, where we tested it, that leaves an error of about 2 meV per atom in an insulator, and up to 20 in a metal. Where both functionals give a crystal no moments and a gap of over 0.15 eV, and r²SCAN shows that the coarser mesh displaces its structure, that is corrected in the same way.", "caveats": ["The hcp Co that was compared keeps the crystal's symmetry. In our tests in HSE06, a state of its d orbitals with lower symmetry lay up to 0.11 eV per atom below that, though still above fcc Co.", "HSEsol keeps HSE06's screening length, which HSE06's authors chose partly by its agreement with 13 solids' measured band gaps, and this crystal may have been among them."]}, "notes": ["The hcp Co that was compared keeps the crystal's symmetry. In our tests in HSE06, a state of its d orbitals with lower symmetry lay up to 0.11 eV per atom below that, though still above fcc Co."], "values": {"volume_Å3_per_atom": 22.02, "density_g_per_cm3": 3.26, "formation_energy_eV_per_atom": -1.244, "band_gap_eV": 3.97, "least_direct_gap_eV": 4.03, "magnetic_order": "antiferromagnetic", "net_spin_moment_μB_per_formula_unit": 0.0, "largest_atomic_spin_moment_μB": 2.66}, "structure": {"cell": {"a": 3.525, "c": 18.421}, "sites": [["Co", "3a", 0, 0, 0], ["Cl", "6c", 0, 0, 0.2623]], "relaxed_in": "HSEsol", "starting_structure": "a measured one from the Crystallography Open Database", "before_relaxation": {"space_group": "R-3m", "cell": {"a": 3.543, "c": 17.431}, "sites": [["Co", "3a", 0, 0, 0], ["Cl", "6c", 0, 0, 0.25]]}}, "measured": ["Measured at an unlisted temperature: a = 3.543 Å and c = 17.431 Å (Zeitschrift für Kristallographie 88, 136, 1934; COD 1011293). Cells that old were often given in kX units, and so may be 0.2% too short. The relaxed volume is 4.6% larger. In the measured cell, the relaxed fractional coordinates put every atom within 0.22 Å of its measured place. One Co atom's 6 nearest Cl in the measured crystal lie at a mean of 2.51 Å, and in the relaxed one the same atoms lie at a mean of 2.42 Å. Either the calculation or the measurement may be at fault, since published coordinates are often much less sure than the cell."], "notes_on_the_results": {"notes": ["Relaxed CoCl₂: space group R-3m, 3 atoms in the primitive cell, 22.02 Å³ per atom, 3.26 g/cm³", "Neighbours: Co has 6 Cl at 2.42 Å [CoCl₆ octahedron, angles 86 to 94°]. Cl has 3 Co at 2.42 Å. The shortest Co–Co distance is 3.52 Å.", "The strongest bonds, judged by their lengths, form layers, and the shortest contact between those is Cl–Cl at 4.07 Å.", "DFT ends in this structure both from the starting structure and from a learned potential's guess. Those two relaxations were in r²SCAN, from whose result HSEsol went on.", "Formation energy: −1.244 eV per atom, from ferromagnetic fcc Co (space group Fm-3m; HSEsol puts this form 172 meV per atom lower than hcp Co) and Cl₂ molecules.", "Magnetism: undecided, since HSEsol can't rank its best parallel and opposed orders. The results here are for the one that is antiferromagnetic, with no net moment. Spins are parallel out to 6.11 Å, and opposed in all of the Co–Co pairs at 6.47 Å and in none at 7.05 Å. The spins form alternating (001) layers, 6.1 Å apart. The moments within atomic spheres, whose radii are about 0.4 of each atom's shortest bond and so grow with it, are Co ±2.66, Cl ±0.12 μB. r²SCAN searched the magnetic orders from ten collinear starts, and its best with opposed spins was then relaxed in HSEsol, as were parallel spins. In HSEsol it lies 0.3 meV per Co below them, which is too little to rank them. The order that can't be ranked against this one has a net moment. In r²SCAN itself, the best order with opposed spins lies 0.9 meV per Co below parallel spins.", "r²SCAN had relaxed the crystal to 21.71 Å³ per atom.", "Band gap (HSEsol): 3.97 eV, indirect. The least direct gap is 4.03 eV. That is in the zone of the magnetic cell, which is twice as large as the crystal's primitive cell and folds its bands. On this structure r²SCAN's gap is 1.52 eV, and its least direct gap is 1.60 eV."]}, "run_times": {"this_calculation": ["r²SCAN single point, 19 runs: from 2 s (3 atoms, 108 k-points, light settings) to 29 s (12 atoms, 32 k-points, spin-polarised, light settings) on 4 vCPUs (Intel Xeon), summing to 3.4 min.", "r²SCAN relaxation, 4 runs (3 atoms, spin-polarised): from 8 s (196 k-points, 2 steps) to 36 s (196 k-points, 11 steps) on 4 vCPUs (Intel Xeon), summing to 83 s.", "r²SCAN relaxation (6 atoms, 392 k-points, spin-polarised, 6 steps): 22 s on 16 vCPUs (Intel Xeon).", "HSEsol single point, 4 runs (spin-polarised): from 28 s (3 atoms, 98 k-points) to 72 s (6 atoms, 49 k-points) on 16 vCPUs (Intel Xeon), summing to 2.8 min.", "PBEsol+U single point, 4 runs (spin-polarised): from 2 s to 3 s (both of those: 6 atoms, 16 k-points) on 4 vCPUs (Intel Xeon), summing to 9 s.", "PBEsol+U search for the lowest filling of the orbitals, 2 runs (spin-polarised, light settings): 4 s (3 atoms, 32 k-points) and 5 s (6 atoms, 16 k-points) on 4 vCPUs (Intel Xeon).", "HSEsol relaxation, 2 runs (spin-polarised): 76 s (3 atoms, 98 k-points, 8 steps) and 1.9 min (6 atoms, 49 k-points, 7 steps) on 16 vCPUs (Intel Xeon).", "r²SCAN single point with band energies, 2 runs (6 atoms, 289 k-points, spin-polarised): 19 s (bands at 61 k-points) and 19 s (bands at 23 k-points) on 4 vCPUs (Intel Xeon).", "HSEsol single point with band energies (6 atoms, 64 k-points, bands at 4 k-points, spin-polarised): 2.4 min on 16 vCPUs (Intel Xeon).", "Together these used 2.7 vCPU-hours."]}}